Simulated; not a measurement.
{"formula": "TlRuTeO6", "space_group": "P312", "property": "magnetic ordering temperature, exchange couplings and magnons", "method": {"name": "r²SCAN linear response, with a classical Monte Carlo", "program": "The DFT code and UppASD 6.0.2", "known_error": "On insulators it came within a fifth of the measured ordering temperature for 10 of 16 in our first test, but within a quarter for only 3 of 11 in a second, where it gave 0.5 to 5 times the measured one."}, "notes": ["These values belong to the calculated collinear order, which may well not be the real one, and another order would have others.", "The spins are turned slightly, with all the electrons free to relax, and the energy is mapped on E = −Σ J e·e over pairs of unit vectors, so a positive J favours parallel spins.", "The response is on a k-mesh of 96 points, with 192 empty bands and a smearing of 0.05 eV.", "The model leaves out anisotropy, which can hold a collinear order against a small gain.", "The Curie–Weiss temperature is much rougher than an ordering temperature, and can have the wrong sign where couplings compete.", "A coupling's neighbours are the number of such pairs that an atom of its first site has, on average.", "With the same couplings, quantum spins S would have mean-field and Curie–Weiss temperatures (S + 1)/S times as large as these classical ones.", "The values leave out spin–orbit coupling.", "The remaining notes are on the crystal's structure and ground state.", "The magnetic orders were compared without spin–orbit coupling, which is strong on Ru, and can change which is lowest.", "r²SCAN can choose the wrong magnetic order, or give one to a crystal that really has none."], "caution": "Some of these results are doubtful; see the notes after them.", "values": {"neel_temperature_K": null, "mean_field_temperature_K": null, "curie_weiss_temperature_K": -203, "model_keeps_the_order": false, "magnon_bandwidth_meV": null, "mean_spins_with_what_they_induce_μB": {"Ru": 2.89}, "chief_couplings": [{"pair": "Ru–Ru", "distance_Å": 5.2, "neighbours": 6, "spins": "67% opposed", "J_meV": -7.8}, {"pair": "Ru–Ru", "distance_Å": 6.18, "neighbours": 2, "spins": "opposed", "J_meV": -1.3}, {"pair": "Ru–Ru", "distance_Å": 8.07, "neighbours": 6, "spins": "33% opposed", "J_meV": -0.37}, {"pair": "Ru–Ru", "distance_Å": 8.07, "neighbours": 6, "spins": "33% opposed", "J_meV": -0.24}]}, "structure": {"cell": {"a": 5.202, "c": 6.176}, "sites": [["Tl", "1a", 0, 0, 0], ["Ru", "1d", "1/3", "2/3", 0.5], ["Te", "1f", "2/3", "1/3", 0.5], ["O", "6l", -0.0015, 0.3789, 0.6748]], "relaxed_in": "r²SCAN", "starting_structure": "a calculated one from the Alexandria database"}, "ground_state": {"method": "r²SCAN", "program": "dft", "energy_above_hull_meV_per_atom": 24, "magnetic_order": "antiferromagnetic", "kind_of_order_is_decided_in_this_method": false}, "notes_on_the_results": {"notes": ["In this calculation it is an insulator. The moment on O (0.13 μB) counts as induced, and not as a spin.", "All of one atom's couplings add up to: Ru +12.6 meV. In such a sum each counts as positive where it favours this order. The model fades them out between 7 and 14 Å, and each sum is of the faded ones, though the chief couplings are given whole. Pairs that the crystal's symmetry relates have different couplings in this order, which no Heisenberg model on a rigid lattice would give. The couplings are therefore averaged, and then add up to: Ru +17.9 meV. In the model, parallel spins lie 35 meV per spin above this order, with the structure held.", "Cooled in UppASD, the model ends in a spiral or canted state, 2.7 meV per spin below this order. That gain is 23.2% of the cooled state's energy. In that state the Ru–Ru pairs at 5.20 Å that are parallel in this order have a mean cosine of −0.50, and the Ru–Ru pairs at 5.20 Å that are opposed in this order have a mean cosine of −0.50. That is for the averaged couplings. With those that were calculated, a small turn lowers this order's energy markedly, so a canted state or another order may lie lower.", "In a classical Monte Carlo (UppASD) the cooled state orders at 35 K, against 90 K in mean field. Since that state isn't the collinear order that was calculated, neither of its temperatures is given as a value. Couplings from small turns may not hold so far from the calculated order, so they suggest only that turning some spins would lower it.", "The remaining notes are on the crystal's structure and ground state.", "The magnetic order is undecided, since the states that were compared may fill their orbitals differently.", "Without a U, the gap in r²SCAN of a compound with moments on an open d shell can be several times too narrow."]}, "run_times": {"this_property": ["r²SCAN single point (18 atoms, 45 k-points, spin-polarised, light settings): 21 s on 4 vCPUs (Intel Xeon).", "r²SCAN single point with exchange couplings (18 atoms, 96 k-points, spin-polarised): 3.6 min on 16 vCPUs (AMD EPYC).", "UppASD, classical Heisenberg Monte Carlo temperature scan with the model's ground state (2 spins and 82 couplings per cell, supercells of some thousands of spins): 1.9 min on 16 vCPUs (AMD EPYC).", "Together these used 90 vCPU-minutes."]}}